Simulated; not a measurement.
{"formula": "Ba4Pd3Ag", "space_group": "Pmm2", "property": "Bader charges", "method": {"name": "r²SCAN, with Bader's analysis of the density", "program": "our DFT code", "known_error": "In our tests on over 100 crystals, our DFT code's and VASP's mean charges of an element differed by 0.01 e in the median, and by about 0.3 e at most, in perchlorates, where our DFT code's match a calculation with all the electrons."}, "notes": ["A Bader charge is not an oxidation state: in a salt it's usually smaller, and in an alloy it also counts how the atoms share the space.", "Our own script averages the atoms' charges, and gives any maximum of the density on a bond between two like atoms of a non-metal or metalloid to those atoms.", "Electrons between the atoms, as in an electride, count as an atom's unless the density has a maximum there."], "values": {"mean_charges_e": {"Ba": 1.15, "Pd": -1.22, "Ag": -0.93}, "mean_basin_volumes_Å3": {"Ba": 30.3, "Pd": 33.6, "Ag": 33.6}}, "structure": {"cell": {"a": 4.462, "b": 4.79, "c": 11.968}, "sites": [["Ba", "1a", 0, 0, 0], ["Ba", "1b", 0, 0.5, 0.2877], ["Ba", "1c", 0.5, 0, 0.5061], ["Ba", "1d", 0.5, 0.5, 0.7666], ["Pd", "1a", 0, 0, 0.711], ["Pd", "1b", 0, 0.5, 0.5666], ["Pd", "1c", 0.5, 0, 0.2081], ["Ag", "1d", 0.5, 0.5, 0.0767]], "relaxed_in": "r²SCAN", "starting_structure": "a calculated one from the Alexandria database"}, "ground_state": {"method": "r²SCAN", "program": "our DFT code", "energy_above_hull_meV_per_atom": 5, "magnetic_order": "none"}, "run_times": {"this_property": ["Our DFT code, r²SCAN single point with Bader charges (8 atoms, 336 k-points): 44 s on 4 vCPUs (AMD EPYC)."]}}